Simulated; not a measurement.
{"material": "amorphous SiO₂/largely crystalline HfO₂ with an oxide layer of 75% Lu and 25% Rb", "family": "dipole layers between amorphous silica and largely crystalline hafnia", "design": {"dopant": "Rb", "codopant": "Lu", "share": 75}, "added_cations_1e14_per_cm2": {"Lu": 5.44, "Rb": 1.81}, "method": "Learned potentials made this structure. NEP89 quenched the two films, and PET-MAD relaxed them, and then, with every mass set to 25 u, melted the middle of the stack at 5000 K, held it at 3200 K for 4.5 ps, cooled it to 1400 K in 9 ps and then to 100 K, and relaxed it. r²SCAN at 500 eV (PAW, Γ point, dipole correction) then relaxed it for up to 12 steps, towards 0.12 eV/Å. Atoms tagged 0 stayed where the potentials put them, and those tagged 2 moved as one body. The undoped stacks' and crystalline oxides' values were calculated beforehand in the DFT code, with the same PAW files. A threshold shift is the vacuum step of a blank, which is the same stack with a layer of HfO₂, less this stack's.", "check_against_measurements": "This method missed its check: for six elements, differences between mean shifts were 0.32 V off, where 0.25 was allowed and predicting no change gives 0.44. That supports a large change's direction, and not its size. The other quantities are unchecked. No measured shift was compared for Lu. No measured shift was compared for Rb.", "limits": "There is no silicon channel, gate metal or fixed charge, and the layer was put at the interface by hand. The potentials have no explicit long-range electrostatics. PET-MAD's energies favour large dipoles more than r²SCAN's do, so it probably exaggerates differences between layers. The slab's free faces can set its gap. The melt's height is fixed by an assumed volume for each oxide, which the added thickness mostly repeats.", "note": "This is one small glass. Its step scatters from glass to glass by 0.6 to 1.2 V, depending on the layer, so only the mean of many is a prediction. A state's shares are as the DFT code divides it among the atoms, and another division would give other shares.", "zero_of_the_shifts": "The blank only adds HfO₂ to HfO₂, which should shift nothing, yet its vacuum step lies 0.26 ± 0.05 V from that of the stack with no layer, for an unknown cause. So the zero of these shifts is unsure by about that much, and those from the blank were mostly more negative than the measured ones.", "threshold_shift_of_all_cells_V": {"mean": -0.663, "standard_error": 0.092, "cells": 127, "mean_from_the_stack_with_no_layer": -0.401}, "r2SCAN": {"vacuum_step_hafnia_less_silica_eV": -0.626, "slab_gap_eV": 4.342, "highest_filled_state_shares": {"O": 0.92, "Si": 0.0, "Hf": 0.04, "Lu": 0.04, "Rb": 0.0}, "lowest_empty_state_shares": {"O": 0.64, "Si": 0.11, "Hf": 0.04, "Lu": 0.18, "Rb": 0.04}, "threshold_shift_V": -0.258, "largest_force_left_eV_per_angstrom": 0.541, "dopants": {"Lu": {"effective_coordination_number": 4.66, "oxygen_bond_angstrom": 2.169, "share_of_its_oxygens_on_Si": 0.44, "share_of_its_oxygens_on_Hf": 0.56}, "Rb": {"effective_coordination_number": 6.26, "oxygen_bond_angstrom": 3.084, "share_of_its_oxygens_on_Si": 0.33, "share_of_its_oxygens_on_Hf": 0.67}}, "Si_O_Si_bridges": 43, "oxygens_on_one_Si": 10, "O_O_bonds": 0}, "structure_from_the_learned_potentials": {"cell_angstrom": [10.5, 10.5, 29.0], "elements": "O Si O O O O Si O O O Si O O Si O O Si Si Si O O Si O O O Si Si O Si O O O Si O O Si Si O O Si O Si O Si O O O O Si Si O O Si O O Si O O Si O O O O O O O Si O O O Si O O O Hf O O O O O Hf O O Hf O O Hf O O O Hf O O O Hf O O O Hf O Hf O O O O O O O O O O O Hf O O Hf Hf Hf O O Hf O O Hf Hf Hf Hf Hf Hf Hf O O O Hf Hf Hf O O O O O O Hf O O Lu O Rb Rb O Lu O Lu O Lu O O Lu O Lu O O", "tags": "010010001011001101110100101100110100100110001000000100100001011101101111112212221112112212212112212111222112122222112122222121222111111121111212111111111111111111", "positions_angstrom": [[7.891, 5.193, 6.323], [9.253, 1.991, 10.548], [6.822, 0.282, 8.053], [1.609, 0.13, 8.004], [1.898, 1.686, 10.26], [0.536, 1.276, 5.882], [8.693, 3.921, 6.987], [8.406, 7.182, 8.024], [4.236, 9.139, 12.258], [0.491, 7.145, 7.917], [8.842, 4.879, 10.042], [7.717, 1.78, 9.933], [2.058, 3.404, 5.373], [9.74, 7.282, 8.963], [9.945, 6.04, 9.998], [5.498, 8.509, 14.41], [4.563, 2.6, 8.262], [3.18, 8.153, 11.485], [2.296, 5.542, 11.462], [7.483, 5.695, 10.463], [5.439, 8.671, 7.756], [0.743, 7.636, 12.939], [3.94, 5.146, 5.235], [1.858, 6.798, 5.644], [2.512, 5.674, 9.846], [4.308, 0.776, 5.933], [6.442, 6.952, 10.451], [1.777, 8.76, 12.085], [6.03, 9.64, 8.907], [7.02, 7.79, 5.85], [3.699, 9.337, 16.399], [3.702, 1.646, 12.078], [7.302, 1.797, 8.319], [9.722, 8.648, 9.775], [4.41, 7.724, 5.489], [0.564, 7.515, 6.32], [5.022, 9.705, 15.506], [9.622, 7.086, 5.693], [4.414, 2.258, 5.184], [3.028, 2.597, 10.971], [9.737, 8.154, 12.793], [1.221, 1.483, 8.806], [6.127, 2.892, 8.36], [3.434, 6.524, 5.97], [6.208, 7.346, 12.044], [3.928, 3.719, 7.307], [5.436, 10.142, 5.576], [4.317, 1.161, 7.525], [8.194, 6.815, 6.444], [3.628, 3.622, 5.718], [8.135, 2.38, 7.035], [3.42, 6.626, 12.028], [0.884, 2.815, 6.302], [3.536, 6.479, 7.58], [10.143, 1.584, 9.237], [1.424, 10.497, 6.382], [8.848, 4.271, 8.548], [2.868, 0.084, 5.645], [5.616, 8.594, 6.14], [9.267, 3.591, 10.964], [0.703, 9.109, 6.063], [6.884, 8.448, 9.856], [0.983, 6.167, 12.191], [5.266, 10.489, 10.007], [10.112, 3.799, 6.214], [4.124, 2.855, 9.811], [3.618, 6.667, 9.162], [1.507, 2.741, 7.819], [5.141, 6.377, 9.682], [6.791, 9.901, 12.453], [5.758, 8.711, 12.823], [3.279, 8.133, 9.869], [0.041, 3.296, 16.047], [6.666, 0.753, 20.114], [10.184, 0.509, 22.286], [8.436, 9.893, 21.999], [10.266, 3.191, 19.641], [6.684, 9.571, 23.811], [8.435, 7.169, 21.807], [8.432, 1.92, 21.8], [3.331, 9.858, 18.543], [3.115, 2.952, 15.232], [3.152, 8.394, 19.922], [4.933, 8.423, 23.388], [10.209, 5.913, 20.124], [4.854, 0.801, 18.163], [1.432, 8.425, 23.392], [1.432, 4.646, 22.002], [1.558, 0.793, 17.898], [4.933, 9.894, 21.996], [8.433, 3.17, 23.386], [8.341, 3.369, 17.938], [8.434, 4.644, 22.0], [4.878, 5.939, 18.135], [8.448, 2.225, 19.606], [3.184, 1.878, 23.755], [3.188, 7.129, 23.764], [8.353, 5.937, 17.96], [6.683, 5.758, 22.29], [3.135, 0.68, 20.12], [9.992, 9.861, 18.454], [4.567, 0.446, 14.536], [4.931, 4.646, 22.0], [6.68, 7.13, 23.759], [6.682, 1.878, 23.753], [3.183, 5.924, 20.172], [1.786, 3.323, 17.952], [4.929, 7.17, 21.804], [1.306, 7.719, 14.419], [4.931, 1.92, 21.8], [10.18, 1.877, 23.758], [1.433, 9.895, 21.999], [3.183, 0.509, 22.284], [1.43, 7.172, 21.809], [8.466, 0.785, 18.156], [6.651, 4.513, 17.91], [8.435, 8.422, 23.39], [3.22, 4.672, 18.539], [3.182, 9.571, 23.812], [1.43, 1.922, 21.802], [4.932, 3.17, 23.385], [10.185, 9.569, 23.815], [10.18, 7.127, 23.768], [1.412, 7.265, 19.614], [10.183, 5.76, 22.293], [1.46, 2.054, 19.636], [1.431, 3.173, 23.388], [6.685, 0.507, 22.284], [3.182, 5.761, 22.292], [6.684, 10.224, 18.302], [10.274, 0.703, 20.097], [6.693, 6.297, 20.154], [5.262, 8.83, 18.709], [8.562, 7.044, 19.634], [4.864, 7.168, 19.709], [4.926, 2.18, 19.663], [6.682, 4.319, 23.813], [8.068, 8.762, 18.611], [6.442, 4.058, 16.044], [6.642, 3.316, 19.744], [10.198, 8.368, 19.792], [10.182, 4.318, 23.816], [1.61, 2.206, 16.2], [3.181, 4.319, 23.815], [1.56, 5.921, 18.102], [5.174, 2.721, 15.058], [3.171, 3.256, 20.03], [8.102, 7.621, 15.638], [8.509, 1.772, 15.138], [9.942, 9.494, 16.523], [8.795, 9.388, 11.446], [6.172, 2.516, 13.26], [2.836, 0.223, 13.368], [1.502, 0.504, 14.913], [1.374, 9.102, 15.977], [4.764, 3.424, 18.013], [6.388, 10.07, 16.275], [5.93, 1.304, 11.668], [2.488, 3.948, 11.706], [10.222, 4.47, 17.899], [9.37, 0.924, 11.722], [1.526, 8.781, 18.108]]}, "structure_after_r2SCAN": {"cell_angstrom": [10.5, 10.5, 29.0], "elements": "O Si O O O O Si O O O Si O O Si O O Si Si Si O O Si O O O Si Si O Si O O O Si O O Si Si O O Si O Si O Si O O O O Si Si O O Si O O Si O O Si O O O O O O O Si O O O Si O O O Hf O O O O O Hf O O Hf O O Hf O O O Hf O O O Hf O O O Hf O Hf O O O O O O O O O O O Hf O O Hf Hf Hf O O Hf O O Hf Hf Hf Hf Hf Hf Hf O O O Hf Hf Hf O O O O O O Hf O O Lu O Rb Rb O Lu O Lu O Lu O O Lu O Lu O O", "tags": "010010001011001101110100101100110100100110001000000100100001011101101111112212221112112212212112212111222112122222112122222121222111111121111212111111111111111111", "positions_angstrom": [[7.891, 5.193, 6.323], [9.256, 1.954, 10.554], [6.822, 0.282, 8.053], [1.609, 0.13, 8.004], [1.93, 1.568, 10.25], [0.536, 1.276, 5.882], [8.693, 3.921, 6.987], [8.406, 7.182, 8.024], [4.286, 8.876, 12.465], [0.491, 7.145, 7.917], [8.898, 4.844, 10.041], [7.728, 1.811, 9.915], [2.058, 3.404, 5.373], [9.74, 7.282, 8.963], [9.962, 6.035, 9.974], [5.816, 7.904, 14.347], [4.563, 2.6, 8.262], [3.222, 7.908, 11.632], [2.369, 5.288, 11.436], [7.52, 5.609, 10.406], [5.439, 8.671, 7.756], [0.739, 7.233, 12.88], [3.94, 5.146, 5.235], [1.858, 6.798, 5.644], [2.62, 5.467, 9.824], [4.308, 0.776, 5.933], [6.471, 6.851, 10.314], [1.763, 8.355, 12.15], [6.03, 9.64, 8.907], [7.02, 7.79, 5.85], [4.23, 8.291, 16.503], [3.893, 1.436, 12.01], [7.302, 1.797, 8.319], [9.728, 8.648, 9.77], [4.41, 7.724, 5.489], [0.564, 7.515, 6.32], [5.55, 8.835, 15.699], [9.622, 7.086, 5.693], [4.414, 2.258, 5.184], [3.118, 2.38, 10.982], [9.765, 7.881, 12.762], [1.221, 1.483, 8.806], [6.127, 2.892, 8.36], [3.434, 6.524, 5.97], [6.189, 7.106, 11.898], [3.928, 3.719, 7.307], [5.436, 10.142, 5.576], [4.317, 1.161, 7.525], [8.194, 6.815, 6.444], [3.628, 3.622, 5.718], [8.135, 2.38, 7.035], [3.466, 6.346, 12.081], [0.884, 2.815, 6.302], [3.536, 6.479, 7.58], [10.149, 1.565, 9.25], [1.424, 10.497, 6.382], [8.848, 4.271, 8.548], [2.868, 0.084, 5.645], [5.616, 8.594, 6.14], [9.324, 3.552, 10.96], [0.703, 9.109, 6.063], [6.878, 8.389, 9.806], [0.964, 5.824, 12.026], [5.304, 10.44, 10.055], [10.112, 3.799, 6.214], [4.116, 2.788, 9.789], [3.664, 6.537, 9.174], [1.507, 2.741, 7.819], [5.224, 6.224, 9.513], [6.844, 9.615, 12.462], [5.854, 8.378, 12.82], [3.381, 7.949, 10.005], [0.45, 2.167, 16.234], [7.242, -0.422, 20.21], [10.779, -0.723, 22.369], [9.032, 8.661, 22.082], [10.824, 1.994, 19.779], [7.28, 8.339, 23.893], [9.03, 5.938, 21.89], [9.027, 0.688, 21.882], [3.908, 8.669, 18.628], [3.462, 1.861, 15.279], [3.73, 7.211, 20.014], [5.529, 7.192, 23.471], [10.804, 4.721, 20.179], [5.448, -0.38, 18.247], [2.028, 7.194, 23.474], [2.028, 3.415, 22.084], [2.026, -0.345, 18.011], [5.528, 8.662, 22.079], [9.028, 1.939, 23.468], [8.88, 2.264, 18.112], [9.029, 3.413, 22.082], [5.418, 4.784, 18.252], [8.982, 1.054, 19.727], [3.78, 0.646, 23.838], [3.783, 5.898, 23.847], [9.003, 4.844, 18.071], [7.279, 4.526, 22.373], [3.709, -0.506, 20.189], [10.6, 8.715, 18.561], [5.217, -0.186, 15.11], [5.526, 3.414, 22.083], [7.276, 5.898, 23.841], [7.278, 0.647, 23.836], [3.767, 4.742, 20.272], [2.326, 2.193, 18.096], [5.525, 5.939, 21.887], [1.207, 6.932, 14.372], [5.526, 0.688, 21.882], [10.775, 0.645, 23.841], [2.028, 8.663, 22.081], [3.778, -0.723, 22.367], [2.025, 5.941, 21.892], [9.033, -0.355, 18.267], [7.295, 3.538, 18.151], [9.03, 7.191, 23.473], [3.796, 3.513, 18.649], [3.777, 8.34, 23.894], [2.025, 0.69, 21.884], [5.527, 1.939, 23.468], [10.78, 8.338, 23.897], [10.776, 5.896, 23.85], [2.011, 6.106, 19.691], [10.778, 4.529, 22.376], [2.015, 0.876, 19.764], [2.027, 1.941, 23.47], [7.28, -0.724, 22.366], [3.777, 4.529, 22.375], [7.28, 9.022, 18.415], [10.874, -0.495, 20.205], [7.29, 5.063, 20.17], [5.838, 7.653, 18.827], [9.175, 5.917, 19.762], [5.437, 5.999, 19.819], [5.503, 0.989, 19.737], [7.278, 3.087, 23.896], [8.676, 7.611, 18.764], [7.096, 3.326, 16.254], [7.154, 2.16, 19.863], [10.813, 7.2, 19.908], [10.778, 3.086, 23.898], [1.986, 1.106, 16.422], [3.777, 3.087, 23.898], [2.179, 4.767, 18.181], [5.614, 2.059, 15.55], [3.784, 2.079, 20.107], [8.702, 6.486, 15.564], [8.85, 0.687, 15.471], [10.503, 8.463, 16.626], [8.853, 9.232, 11.508], [6.156, 1.882, 13.548], [3.578, 0.295, 13.838], [2.036, -0.465, 15.044], [1.908, 8.075, 15.979], [5.32, 2.25, 17.959], [6.988, 8.832, 16.42], [6.143, 1.115, 11.705], [2.573, 3.713, 11.736], [10.767, 3.375, 18.106], [9.228, 0.855, 11.712], [2.099, 7.634, 18.171]]}, "run_times": ["melt and quench of 2 cells with the learned potential PET-MAD, 64 runs (162 atoms): 2,003 to 5,338 s each on 4 vCPUs (AMD EPYC, Intel Xeon).", "r²SCAN relaxation, 128 runs (162 atoms): 145 to 901 s each on 16 vCPUs (AMD EPYC, Intel Xeon).", "HSE06 single point, 4 runs (162 atoms): 586 to 920 s each on 16 vCPUs (AMD EPYC, Intel Xeon)."]}